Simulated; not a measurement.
{"material": "amorphous SiO₂/largely crystalline HfO₂ with an oxide layer of Pb", "family": "dipole layers between amorphous silica and largely crystalline hafnia", "design": {"dopant": "Pb", "codopant": null, "share": 50}, "added_cations_1e14_per_cm2": {"Pb": 7.26}, "method": "Learned potentials made this structure. NEP89 quenched the two films, and PET-MAD relaxed them, and then, with every mass set to 25 u, melted the middle of the stack at 5000 K, held it at 3200 K for 4.5 ps, cooled it to 1400 K in 9 ps and then to 100 K, and relaxed it. r²SCAN at 500 eV (PAW, Γ point, dipole correction) then relaxed it for up to 12 steps, towards 0.12 eV/Å. Atoms tagged 0 stayed where the potentials put them, and those tagged 2 moved as one body. The undoped stacks' and crystalline oxides' values were calculated beforehand in the DFT code, with the same PAW files. A threshold shift is the vacuum step of a blank, which is the same stack with a layer of HfO₂, less this stack's.", "check_against_measurements": "This method missed its check: for six elements, differences between mean shifts were 0.32 V off, where 0.25 was allowed and predicting no change gives 0.44. That supports a large change's direction, and not its size. The other quantities are unchecked. No measured shift was compared for Pb.", "limits": "There is no silicon channel, gate metal or fixed charge, and the layer was put at the interface by hand. The potentials have no explicit long-range electrostatics. PET-MAD's energies favour large dipoles more than r²SCAN's do, so it probably exaggerates differences between layers. The slab's free faces can set its gap. The melt's height is fixed by an assumed volume for each oxide, which the added thickness mostly repeats.", "note": "This is one small glass. Its step scatters from glass to glass by 0.6 to 1.2 V, depending on the layer, so only the mean of many is a prediction. A state's shares are as the DFT code divides it among the atoms, and another division would give other shares.", "zero_of_the_shifts": "The blank only adds HfO₂ to HfO₂, which should shift nothing, yet its vacuum step lies 0.26 ± 0.05 V from that of the stack with no layer, for an unknown cause. So the zero of these shifts is unsure by about that much, and those from the blank were mostly more negative than the measured ones.", "threshold_shift_of_all_cells_V": {"mean": -0.876, "standard_error": 0.071, "cells": 128, "mean_from_the_stack_with_no_layer": -0.611}, "r2SCAN": {"vacuum_step_hafnia_less_silica_eV": -1.051, "slab_gap_eV": 3.77, "highest_filled_state_shares": {"O": 0.8, "Si": 0.02, "Hf": 0.02, "Pb": 0.16}, "lowest_empty_state_shares": {"O": 0.42, "Si": 0.03, "Hf": 0.01, "Pb": 0.54}, "threshold_shift_V": -0.571, "largest_force_left_eV_per_angstrom": 0.471, "dopants": {"Pb": {"effective_coordination_number": 3.06, "oxygen_bond_angstrom": 2.312, "share_of_its_oxygens_on_Si": 0.61, "share_of_its_oxygens_on_Hf": 0.52}}, "Si_O_Si_bridges": 42, "oxygens_on_one_Si": 12, "O_O_bonds": 0}, "structure_from_the_learned_potentials": {"cell_angstrom": [10.5, 10.5, 30.0], "elements": "O Si O Si O O O Si Si Si Si O O O O O O O Si O O O O O O O O Si Si O O O Si Si Si Si O O O O O Si O Si Si O O Si O O O Si Si Si O O Si O O O O O O O O O O Si Si O O Si O O O O Hf O Hf O Hf O O O O O O O Hf O O O O Hf O Hf Hf Hf Hf Hf O O O O O O O O Hf Hf O O O O O O O O Hf Hf O O Hf O Hf O O Hf O Hf O Hf O O Hf O Hf O Hf Hf O Hf O O Pb O Pb Pb O O O Pb Pb O O Pb Pb O Pb O", "tags": "1110001101110111100011001101110100101100111100011110000000010000010000011221121111111212211212212211222212111121112221121222222221121121221211221111111111111111", "positions_angstrom": [[2.86, 2.731, 20.502], [0.485, 2.311, 13.541], [6.332, 2.618, 9.968], [8.991, 2.382, 6.56], [5.299, 9.043, 7.459], [9.316, 6.219, 5.474], [9.56, 2.177, 12.656], [0.372, 4.105, 16.106], [4.609, 7.704, 8.042], [2.584, 2.466, 11.176], [6.918, 6.471, 11.516], [1.712, 2.779, 12.523], [9.418, 9.768, 7.821], [4.182, 2.262, 11.5], [7.045, 5.683, 10.094], [2.761, 7.034, 11.493], [4.069, 5.427, 9.794], [3.86, 3.095, 8.347], [1.38, 1.75, 6.919], [6.755, 5.609, 5.466], [6.903, 1.663, 12.31], [4.608, 7.901, 9.643], [10.026, 8.776, 5.473], [5.055, 3.831, 6.207], [8.552, 1.321, 10.295], [9.251, 4.345, 16.382], [8.08, 2.36, 7.914], [4.116, 6.788, 10.692], [8.942, 8.681, 11.646], [9.98, 7.8, 12.52], [10.437, 7.407, 7.671], [5.346, 7.866, 18.876], [5.292, 5.45, 6.14], [2.692, 6.386, 6.491], [2.331, 0.288, 9.295], [8.342, 5.941, 9.099], [6.941, 2.959, 17.026], [9.651, 5.577, 9.958], [0.071, 2.704, 6.832], [8.96, 0.892, 5.855], [2.282, 3.719, 10.158], [5.786, 2.617, 11.503], [1.223, 5.465, 16.349], [8.457, 1.21, 11.913], [9.948, 10.167, 6.323], [8.339, 5.241, 7.659], [8.464, 3.611, 5.641], [7.405, 1.642, 9.183], [7.482, 8.007, 11.485], [5.716, 3.972, 12.376], [0.78, 1.011, 14.39], [4.161, 2.634, 6.825], [5.199, 0.071, 7.974], [8.218, 5.172, 6.04], [0.951, 0.298, 6.32], [2.693, 2.35, 6.153], [10.4, 7.28, 6.04], [2.547, 5.174, 7.584], [3.906, 0.121, 8.952], [9.804, 8.872, 10.245], [8.208, 7.57, 8.94], [5.4, 6.366, 7.507], [3.919, 6.022, 5.456], [6.625, 0.3, 8.681], [1.715, 1.569, 8.482], [2.154, 0.967, 10.79], [4.995, 1.237, 6.848], [9.597, 8.398, 8.671], [3.162, 4.442, 8.912], [3.12, 7.67, 7.385], [1.366, 6.71, 5.639], [7.837, 4.321, 17.176], [5.364, 2.677, 20.877], [1.835, 9.693, 24.539], [1.836, 6.195, 24.544], [0.2, 4.478, 19.015], [4.038, 4.46, 20.4], [1.834, 2.693, 24.54], [6.663, 9.666, 19.012], [0.139, 6.192, 20.928], [3.924, 0.939, 20.351], [2.864, 6.184, 20.718], [8.066, 4.266, 18.804], [8.106, 2.717, 20.739], [2.511, 7.892, 18.828], [4.24, 4.445, 22.53], [8.099, 6.169, 20.514], [9.49, 4.451, 22.529], [2.986, 7.944, 24.115], [5.371, 9.749, 20.734], [0.144, 9.621, 20.732], [9.494, 7.943, 22.53], [0.915, 2.827, 16.974], [2.982, 0.944, 24.112], [6.761, 0.946, 22.726], [1.42, 6.147, 19.316], [0.4, 9.693, 23.01], [5.651, 6.195, 23.014], [3.973, 7.972, 20.39], [9.202, 7.928, 20.414], [9.487, 0.95, 22.527], [1.515, 4.445, 22.725], [9.526, 9.697, 24.478], [9.524, 2.698, 24.48], [8.113, 9.637, 20.61], [9.528, 6.195, 24.486], [6.518, 9.926, 17.028], [1.66, 9.366, 9.413], [1.356, 9.711, 19.033], [9.315, 4.412, 20.471], [6.765, 4.446, 22.724], [5.388, 6.216, 20.859], [7.071, 5.742, 17.054], [5.475, 4.48, 18.963], [4.236, 0.945, 22.53], [7.087, 6.195, 24.543], [4.277, 9.696, 24.488], [0.155, 2.699, 20.854], [6.658, 2.665, 19.276], [8.232, 0.946, 24.112], [2.854, 9.696, 20.574], [4.277, 6.192, 24.483], [8.236, 7.944, 24.114], [1.52, 7.944, 22.724], [2.983, 4.443, 24.114], [7.084, 2.697, 24.541], [6.767, 7.944, 22.726], [5.647, 2.696, 23.014], [7.086, 9.694, 24.54], [9.189, 0.925, 20.427], [0.024, 1.039, 18.916], [5.648, 9.694, 23.015], [7.905, 7.996, 18.69], [5.226, 1.152, 18.767], [0.397, 2.695, 23.011], [10.48, 7.616, 18.836], [8.234, 4.446, 24.113], [1.511, 0.944, 22.723], [1.35, 2.683, 19.081], [0.399, 6.196, 23.014], [2.514, 0.9, 18.751], [6.614, 6.273, 19.099], [4.242, 7.95, 22.533], [4.274, 2.694, 24.482], [3.551, 5.787, 16.731], [7.769, 5.745, 12.694], [6.824, 4.403, 14.279], [10.1, 5.54, 12.079], [5.298, 6.601, 11.83], [0.348, 3.645, 14.512], [2.728, 4.571, 18.705], [3.629, 4.872, 13.02], [9.559, 7.848, 16.83], [7.763, 0.963, 18.96], [0.534, 9.549, 17.12], [1.561, 8.981, 11.672], [5.335, 1.06, 16.471], [4.664, 4.993, 14.899], [10.053, 0.903, 16.333], [8.744, 10.167, 12.31]]}, "structure_after_r2SCAN": {"cell_angstrom": [10.5, 10.5, 30.0], "elements": "O Si O Si O O O Si Si Si Si O O O O O O O Si O O O O O O O O Si Si O O O Si Si Si Si O O O O O Si O Si Si O O Si O O O Si Si Si O O Si O O O O O O O O O O Si Si O O Si O O O O Hf O Hf O Hf O O O O O O O Hf O O O O Hf O Hf Hf Hf Hf Hf O O O O O O O O Hf Hf O O O O O O O O Hf Hf O O Hf O Hf O O Hf O Hf O Hf O O Hf O Hf O Hf Hf O Hf O O Pb O Pb Pb O O O Pb Pb O O Pb Pb O Pb O", "tags": "1110001101110111100011001101110100101100111100011110000000010000010000011221121111111212211212212211222212111121112221121222222221121121221211221111111111111111", "positions_angstrom": [[3.011, 1.826, 20.426], [0.53, 2.141, 13.493], [6.33, 2.585, 9.907], [8.991, 2.382, 6.56], [5.299, 9.043, 7.459], [9.316, 6.219, 5.474], [9.566, 2.123, 12.643], [0.408, 3.504, 16.244], [4.609, 7.704, 8.042], [2.586, 2.468, 11.156], [6.952, 6.405, 11.534], [1.706, 2.755, 12.492], [9.418, 9.768, 7.821], [4.191, 2.306, 11.508], [7.062, 5.651, 10.093], [2.782, 7.024, 11.485], [4.091, 5.401, 9.797], [3.86, 3.095, 8.347], [1.38, 1.75, 6.919], [6.755, 5.609, 5.466], [6.911, 1.628, 12.253], [4.623, 7.873, 9.646], [10.026, 8.776, 5.473], [5.055, 3.831, 6.207], [8.573, 1.299, 10.273], [9.266, 3.58, 16.392], [8.08, 2.36, 7.914], [4.139, 6.758, 10.702], [8.975, 8.636, 11.645], [10.039, 7.768, 12.499], [10.437, 7.407, 7.671], [5.473, 6.939, 18.737], [5.292, 5.45, 6.14], [2.692, 6.386, 6.491], [2.332, 0.282, 9.29], [8.342, 5.941, 9.099], [7.026, 2.117, 16.952], [9.667, 5.594, 9.943], [0.071, 2.704, 6.832], [8.96, 0.892, 5.855], [2.271, 3.72, 10.145], [5.809, 2.598, 11.434], [1.068, 4.911, 16.767], [8.471, 1.161, 11.886], [9.948, 10.167, 6.323], [8.339, 5.241, 7.659], [8.464, 3.611, 5.641], [7.425, 1.62, 9.168], [7.524, 7.939, 11.508], [5.851, 3.975, 12.246], [0.822, 0.72, 14.119], [4.161, 2.634, 6.825], [5.199, 0.071, 7.974], [8.218, 5.172, 6.04], [0.951, 0.298, 6.32], [2.693, 2.35, 6.153], [10.4, 7.28, 6.04], [2.547, 5.174, 7.584], [3.906, 0.121, 8.952], [9.81, 8.858, 10.24], [8.208, 7.57, 8.94], [5.4, 6.366, 7.507], [3.919, 6.022, 5.456], [6.625, 0.3, 8.681], [1.715, 1.569, 8.482], [2.193, 0.956, 10.783], [4.995, 1.237, 6.848], [9.597, 8.398, 8.671], [3.162, 4.442, 8.912], [3.12, 7.67, 7.385], [1.366, 6.71, 5.639], [7.836, 3.509, 17.118], [5.534, 1.816, 20.731], [2.021, 8.817, 24.397], [2.022, 5.319, 24.401], [0.267, 3.576, 18.885], [4.125, 3.567, 20.272], [2.019, 1.816, 24.397], [6.84, 8.748, 18.9], [0.35, 5.343, 20.727], [4.082, 0.058, 20.22], [3.022, 5.314, 20.476], [8.082, 3.524, 18.742], [8.282, 1.839, 20.566], [2.689, 7.041, 18.647], [4.426, 3.569, 22.388], [8.301, 5.304, 20.536], [9.675, 3.574, 22.386], [3.171, 7.068, 23.973], [5.534, 8.861, 20.585], [0.328, 8.783, 20.604], [9.679, 7.067, 22.388], [1.009, 2.113, 16.869], [3.168, 0.067, 23.97], [6.946, 0.07, 22.584], [1.548, 5.266, 19.012], [0.585, 8.817, 22.868], [5.836, 5.318, 22.872], [4.101, 7.09, 20.237], [9.413, 7.074, 20.285], [9.672, 0.073, 22.385], [1.701, 3.569, 22.583], [9.712, 8.821, 24.336], [9.71, 1.821, 24.337], [8.301, 8.78, 20.484], [9.714, 5.319, 24.343], [6.632, 8.988, 16.932], [1.654, 9.364, 9.404], [1.539, 8.841, 18.877], [9.465, 3.552, 20.36], [6.95, 3.57, 22.582], [5.561, 5.331, 20.752], [7.001, 4.898, 16.964], [5.514, 3.64, 18.79], [4.422, 0.068, 22.387], [7.273, 5.318, 24.4], [4.463, 8.82, 24.345], [0.326, 1.804, 20.718], [6.807, 1.746, 19.149], [8.417, 0.069, 23.969], [3.007, 8.82, 20.421], [4.463, 5.316, 24.341], [8.422, 7.068, 23.972], [1.706, 7.068, 22.581], [3.168, 3.566, 23.971], [7.269, 1.821, 24.398], [6.953, 7.067, 22.583], [5.832, 1.82, 22.871], [7.272, 8.817, 24.398], [9.381, 0.049, 20.276], [0.171, 0.155, 18.72], [5.834, 8.818, 22.872], [8.026, 7.045, 18.685], [5.377, 0.281, 18.634], [0.583, 1.819, 22.868], [10.67, 6.906, 18.669], [8.42, 3.569, 23.971], [1.697, 0.068, 22.581], [1.523, 1.823, 18.974], [0.585, 5.32, 22.872], [2.684, 0.054, 18.618], [6.83, 5.408, 19.154], [4.428, 7.074, 22.39], [4.459, 1.818, 24.34], [4.51, 4.987, 16.895], [7.85, 5.682, 12.682], [7.17, 4.036, 14.088], [10.176, 5.503, 12.034], [5.33, 6.568, 11.842], [0.466, 3.372, 14.59], [2.796, 3.604, 18.615], [3.845, 4.757, 13.085], [10.037, 7.051, 16.538], [7.92, 0.071, 18.816], [0.932, 8.776, 16.842], [1.601, 8.969, 11.682], [5.506, 0.138, 16.343], [5.091, 4.508, 14.798], [10.29, 0.148, 16.165], [8.729, 10.12, 12.3]]}, "run_times": ["melt and quench of 2 cells with the learned potential PET-MAD, 64 runs (160 atoms): 1,930 to 5,071 s each on 4 vCPUs (AMD EPYC, Intel Xeon).", "r²SCAN relaxation, 128 runs (160 atoms): 90 to 915 s each on 16 vCPUs (AMD EPYC, Intel Xeon).", "HSE06 single point, 4 runs (160 atoms): 415 to 471 s each on 16 vCPUs (AMD EPYC)."]}